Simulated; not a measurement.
{"formula": "AgIn3P2Te2", "space_group": "P-4m2", "property": "point defect", "of": {"defect": "Te on P's site"}, "method": {"name": "r²SCAN+rVV10 supercell at one k-point, searched from several starting structures in PBEsol, corrected for its size, and set against HSE06's band edges", "program": "VASP 6.6.1, with our DFT code for the band edges and the permittivity, and pydefect 0.10.1 for the correction", "known_error": "This sort of defect wasn't checked systematically, but donors' levels deeper than 0.1 eV were 0.4 eV from measured ones on average, and anion vacancies' 0.6 eV; formation energies were 0.5 eV off for Schottky and Frenkel pairs, nearly all in halides, and a like calculation of neutral oxygen vacancies was 0.8 eV off."}, "notes": ["Only the nearest neighbours are listed, so longer bonds may be left out.", "The remaining notes are on the crystal's structure and ground state.", "The ground state's two gaps alone don't show whether spin–orbit coupling has inverted the bands.", "r²SCAN+rVV10 puts Cu's and Ag's filled d levels too high, so such a compound's gap is typically 0.6 to 1.1 eV too narrow, and can close.", "With spin–orbit coupling a gap in r²SCAN+rVV10 is usually too narrow, unless the bands are inverted, so it needn't be nearer the real one than the gap without."], "caution": "Some of these results are doubtful; see the notes after them.", "values": {"host_band_gap_eV": 0.72, "stable_charges": [1, 0], "transition_levels": [{"charges": "+1/0", "above_valence_band_eV": 0.72, "below_conduction_band_eV": 0.01, "kind": "shallow donor"}], "formation_energy_with_fermi_level_at_valence_band_top_eV": {"+1": -0.06, "0": 0.66}, "formation_energy_with_fermi_level_in_mid_gap_eV": 0.31, "growth_for_these_energies": {"favours_the_defect": "most", "chemical_potentials_from_elements_at_0_K_eV": {"Te": -0.37, "P": -0.2}, "in_equilibrium_with": ["the phases into which the crystal would decompose, in its place", "solid InP from the Materials Project", "solid InTe (structure by analogy)"]}, "opposite_growth": {"chemical_potentials_from_elements_at_0_K_eV": {"Te": -0.33, "P": -0.06}, "in_equilibrium_with": ["the phases into which the crystal would decompose, in its place", "elemental Ag", "solid InP from the Materials Project", "solid AgInTe₂ from the Materials Project", "solid AgP₂ from the Materials Project"], "adds_to_formation_energy_eV": 0.1}}, "structure": {"cell": {"a": 4.301, "c": 12.629}, "sites": [["Ag", "1a", 0, 0, 0], ["In", "1d", 0, 0, 0.5], ["In", "2f", 0.5, 0.5, 0.2755], ["P", "2g", 0, 0.5, 0.3877], ["Te", "2g", 0, 0.5, 0.8642]], "relaxed_in": "r²SCAN+rVV10", "starting_structure": "a calculated one, made by putting other elements into a structure from the Materials Project or the Crystallography Open Database and relaxing it with the learned potential PET-OMat"}, "ground_state": {"method": "r²SCAN+rVV10", "program": "our DFT code", "energy_above_hull_meV_per_atom": 25, "magnetic_order": "none"}, "notes_on_the_results": {"notes": ["Charges from +1 to −1 were calculated, in a supercell of 48 atoms whose images lie 9.6 Å apart. There, at one mean-value k-point, away from Γ, VASP relaxed ten defect structures with PBEsol, and then, with r²SCAN+rVV10, the best at each charge that the defect held. A relaxation stops, often at its first step in the second functional, once it is predicted to gain under 4 meV more in the first or 8 meV in the second, and that gain is counted. One that runs out of steps may have up to 50 meV left. The size correction (after Kumagai and Oba) uses a static permittivity of 11.1 to 11.6 by axis, from our DFT code's perturbation theory with r²SCAN. That functional gives this crystal a direct gap of only 0.35 eV, so the permittivity is a rough one, from a coarse k-mesh that avoids the points of high symmetry.", "Aligned by the mean electrostatic potential, HSE06's valence-band top lies 0.27 eV below r²SCAN+rVV10's, and its conduction-band bottom 0.14 eV above r²SCAN+rVV10's, whose gap is 0.32 eV with the supercell's settings. These values leave out spin–orbit coupling, which narrows the ground state's gap by 0.12 eV. Unless it is said below, a deep level stays put while those edges move, so its depth changes by that edge's shift.", "The level (+1/0) is shallow: no deeper state of its electron was found by a search that began in PBEsol, and a hydrogen-like model with a calculated band mass of 0.084 free-electron masses binds it by under 0.01 eV.", "At a charge of +1, it has 4 In at 2.87 Å, where P had 4 In at 2.58 Å.", "These energies put the crystal 25 meV per atom above its competing phases of other formulas, which is within the functional's error, so it is taken as level with them, which narrows the chemical potentials' range or fixes them.", "At a charge of −1 the extra electrons spread widely from each of the search's usual starting structures that settled in PBEsol, whose conduction band lies too low. So four distorted starting structures were relaxed again at a k-point where that band lies 0.43 eV higher. The lowest structure that kept those electrons localised gave no such state back at the usual k-point, with its atoms held. A DX centre isn't ruled out.", "With the Fermi level less than 0.06 eV above the valence-band top its energy is below zero, so it would form until it had pushed the Fermi level back."]}, "run_times": {"this_property": ["Our DFT code, r²SCAN single point, 2 runs (8 atoms): 6 s (36 k-points) and 9 s (144 k-points) on 4 vCPUs (AMD EPYC 9R45).", "Our DFT code, r²SCAN single point with band energies, 4 runs (8 atoms): from 10 s (100 k-points, bands at 3 k-points) to 29 s (100 k-points, bands at 78 k-points) on 4 vCPUs (Intel Xeon), summing to 65 s.", "Our DFT code, HSE06 single point with band energies (8 atoms, 147 k-points, bands at 4 k-points): 2.3 min on 16 vCPUs (AMD EPYC).", "Our DFT code, HSE06 single point (8 atoms, 147 k-points): 84 s on 16 vCPUs (Intel Xeon).", "Our DFT code, r²SCAN DFPT permittivity and Born charges with their ground state (8 atoms, 36 k-points): 3.2 min on 4 vCPUs (Intel Xeon 6975P-C).", "Our DFT code, r²SCAN DFPT Γ-point phonons with their ground state (8 atoms, 36 k-points): 26 min on 4 vCPUs (Intel Xeon Platinum 8375C).", "pydefect, finite-size charge corrections, 10 runs: 2 s each on 4 vCPUs (Intel Xeon), summing to 20 s.", "Its runs, timed or not, include those on the perfect crystal, and any on an element, but not those behind its hull of competing phases."]}}